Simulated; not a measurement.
{"formula": "VNi2Al3", "space_group": "P4/mmm", "property": "relaxed structure and formation energy", "method": {"name": "r²SCAN", "program": "dft", "known_error": "On magnetic metals in our tests, it missed measured formation enthalpies by 0.08 eV per atom and volumes by 2% on average. Its competing phases and elements may have used any of our builds. Put on one zero, their energies agreed within 0.13 meV per atom in nine of ten, but about one magnetic run in fifty ended in another state."}, "notes": ["A learned potential took the relaxation's first steps, and DFT finished it. No distortion of lower symmetry was looked for, except any that an order of spins or orbitals brings, so the crystal may be unstable against one.", "The hull is built from a list of measured and predicted phases of these elements, in the same method. Most of those were relaxed by a learned potential and then loosely by DFT, which in a few left the potential's cell as it was.", "In our tests the cohesive energies of 22 transition metals missed by 0.4 eV per atom on average, and a compound carries its elements' errors in proportion.", "The states at the Fermi level are averaged over about 0.1 eV.", "A label such as Al1 counts that element's sites, in the structure's order.", "The formation energy is relative to bcc V, ferromagnetic fcc Ni and fcc Al.", "Our list of phases has no other structure of this formula, so none was compared."], "caution": "Some of these results are doubtful; see the notes after them.", "structure": {"cell": {"a": 2.797, "c": 9.739}, "sites": [["V", "1a", 0, 0, 0], ["Ni", "2g", 0, 0, 0.3482], ["Al", "1d", 0.5, 0.5, 0.5], ["Al", "2h", 0.5, 0.5, 0.1973]], "relaxed_in": "r²SCAN", "before_relaxation": {"source": "a calculated one from the Alexandria database", "space_group": "P4/mmm", "cell": {"a": 2.786, "c": 9.918}, "sites": [["V", "1a", 0, 0, 0], ["Ni", "2g", 0, 0, 0.3451], ["Al", "1d", 0.5, 0.5, 0.5], ["Al", "2h", 0.5, 0.5, 0.191]]}}, "values": {"formation_energy_eV_per_atom": -0.548, "energy_above_hull_meV_per_atom": 22, "cohesive_energy_eV_per_atom": 4.67, "band_gap_eV": 0.0, "states_at_fermi_level_per_eV_per_atom": 0.33, "unenhanced_sommerfeld_coefficient_mJ_per_K2_per_mol_of_atoms": 0.78, "density_g_per_cm3": 5.43, "volume_Å3_per_atom": 12.7, "magnetic_order": "antiferromagnetic", "kind_of_order_is_decided_in_this_method": true, "net_moment_μB_per_formula_unit": 0.0, "dimensions_of_bonding": 3, "is_polar": false, "nearest_neighbours_Å": {"Ni–Al": 2.46, "V–Al": 2.76}, "neighbours": {"V": "8 Al at 2.76 Å and 4 V at 2.80 Å [cuboctahedron]", "Ni": "8 Al (4 at 2.46 and 4 at 2.47 Å) and 4 Ni at 2.80 Å", "Al1": "8 Ni at 2.47 Å and 4 Al at 2.80 Å", "Al2": "4 Ni at 2.46 Å, 4 V at 2.76 Å and 4 Al at 2.80 Å"}, "shortest_distances_of_other_pairs_Å": {"V–Ni": 3.39}, "lowest_mixture_of_other_formulas": [{"formula": "Ni3Al4", "space_group": "Ia-3d", "share_of_atoms": 0.778, "formation_energy_eV_per_atom": -0.654, "structure_is_from": "the Materials Project"}, {"formula": "V3Al", "space_group": "Fm-3m", "share_of_atoms": 0.222, "formation_energy_eV_per_atom": -0.278, "structure_is_from": "our own calculations"}], "energy_above_that_mixture_meV_per_atom": 22}, "notes_on_the_results": {"notes": ["The relaxed crystal is itself among the listed phases, one from Alexandria.", "Only some starts reach its moments, and DFT often gives such a metal moments that the real one lacks, so this one's may not be real."]}, "run_times": {"relaxation_and_ground_state": ["The learned potential PET-OMat, first guess at the structure, which DFT may not use (6 atoms): 9 s on 4 vCPUs (Intel Xeon).", "r²SCAN single point, 14 runs: from 6 s (6 atoms, 484 k-points, light settings) to 31 s (12 atoms, 256 k-points, spin-polarised, light settings) on 4 vCPUs (AMD EPYC), summing to 2.9 min.", "r²SCAN single point (12 atoms, 588 k-points, spin-polarised): 9 s on 16 vCPUs (AMD EPYC).", "r²SCAN relaxation (6 atoms, 484 k-points, 5 steps): 10 s on 4 vCPUs (AMD EPYC).", "r²SCAN relaxation, 3 runs (spin-polarised): from 8 s (6 atoms, 484 k-points, 6 steps) to 10 s (12 atoms, 256 k-points, 5 steps) on 16 vCPUs (AMD EPYC), summing to 27 s.", "r²SCAN single point with band energies (12 atoms, 588 k-points, bands at 156 k-points, spin-polarised): 13 s on 16 vCPUs (AMD EPYC).", "Together these used 26 vCPU-minutes."]}}